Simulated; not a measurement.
{"formula": "Hg2CdTeSe2", "space_group": "Cmc2_1", "property": "effective masses", "method": {"name": "HSE06 with spin–orbit coupling and without phonons, as the bare bands' conductivity masses, averaged over each edge's carriers at 300 K", "program": "dft"}, "caution": "Some of these results are doubtful; see the notes after them.", "structure": {"cell": {"a": 13.253, "b": 7.657, "c": 7.261}, "sites": [["Hg", "8b", 0.1714, 0.1624, 0], ["Cd", "4a", 0, 0.3137, 0.4726], ["Te", "4a", 0, 0.3329, 0.861], ["Se", "8b", 0.1694, 0.1632, 0.3675]], "relaxed_in": "r²SCAN+rVV10", "starting_structure": "a calculated one from the Alexandria database"}, "values": {"electron_mass_mₑ": 0.046, "electron_mass_in_the_lightest_direction_mₑ": 0.04, "electron_mass_in_the_heaviest_direction_mₑ": 0.051, "electron_density_of_states_mass_mₑ": 0.04, "effective_density_of_conduction_states_at_300_K_per_cm3": 2e+17, "hole_mass_mₑ": 0.8, "hole_mass_in_the_lightest_direction_mₑ": 0.66, "hole_mass_in_the_heaviest_direction_mₑ": 0.98, "hole_density_of_states_mass_mₑ": 0.67, "effective_density_of_valence_states_at_300_K_per_cm3": 1.4e+19}, "ground_state": {"method": "r²SCAN+rVV10", "program": "dft", "energy_above_hull_meV_per_atom": 43, "magnetic_order": "none"}, "notes_on_the_results": {"notes": ["Electrons at 300 K, from the DFT code's levels in HSE06, with spin–orbit coupling. The sums are on a k-mesh of 145,152 points, calculated only where there are carriers. HSE06's levels were found at 62 distinct points, and give a gap of 0.29 eV. The electrons lie in one valley at Γ.", "Over all their valleys, the conductivity mass is 0.040 mₑ along c, 0.047 along b and 0.051 along a, with a harmonic mean of 0.046. The density-of-states mass is 0.040 mₑ, and so the complexity factor is 0.8, which is that mass over the conductivity mass's harmonic mean in all three directions, both unrounded, to the power 3/2. Among the calculated states within 0.1 eV of the edge, the next band lies at least 1.44 eV higher at the same wavevector.", "By our limits, HSE06 was made self-consistent on a thinned k-mesh here. In our tests such a mesh left light masses up to 7% off where the direct gap was under 0.8 eV.", "The least direct gap is only 0.29 eV. Light masses often go nearly as that gap, and then share HSE06's error in it. Their mean at 300 K can be well above the mass at the edge itself.", "Holes at 300 K, from the DFT code's levels in HSE06, with spin–orbit coupling. The sums are on a k-mesh of 18,432 points, calculated only where there are carriers. HSE06's levels were found at 327 distinct points, and give a gap of 0.29 eV. The holes lie in one valley at Γ.", "Over all their valleys, the conductivity mass is 0.66 mₑ along b, 0.81 along a and 0.98 along c, with a harmonic mean of 0.80. The density-of-states mass is 0.67 mₑ, and so the complexity factor is 0.8, which is that mass over the conductivity mass's harmonic mean in all three directions, both unrounded, to the power 3/2. Among the calculated states within 0.1 eV of the edge, the next band lies at least 0.05 eV lower at the same wavevector.", "The remaining notes are on the crystal's structure and ground state.", "The ground state's bands, in r²SCAN+rVV10, touch or overlap only slightly, and that functional can close a real gap."], "on_the_method": {"known_error": "We have no test on so narrow a gap, and in our tests on 15 crystals without moments and with gaps over 1 eV, HSE06's electron masses were typically 10% from the measured ones, while holes' are less sure."}}, "run_times": {"this_property": ["HSE06 single point (12 atoms, 48 k-points): 34 s on 16 vCPUs (AMD EPYC).", "HSE06 single point with band energies (12 atoms, 48 k-points, bands at 4 k-points): 2.6 min on 16 vCPUs (AMD EPYC).", "r²SCAN single point with band energies, 2 runs (12 atoms, 3×3×3 k-mesh, bands at 30 k-points): 38 to 44 s each on 4 vCPUs (AMD EPYC).", "r²SCAN+SOC single point with band energies, 2 runs (12 atoms, 3×3×3 k-mesh, bands at 30 k-points): 64 to 67 s each on 32 vCPUs (AMD EPYC).", "HSE06+SOC single point with band energies, 52 runs (12 atoms, 3×3×3 k-mesh): from 7.5 min (bands at 4 k-points) to 18 min (bands at 8 k-points) on 16 vCPUs (AMD EPYC), summing to 12 h.", "Together these used 187 vCPU-hours."]}}